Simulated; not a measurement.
{"formula": "Sc2ZrSnC", "space_group": "P4/mmm", "property": "optical response and colour of a metal", "method": {"name": "r²SCAN", "program": "dft", "known_error": "In our tests on 21 metals, its reflectance near 633 nm missed the measured one by 4 percentage points in the median, but by 19 to 28 in copper, TiN and AuAl₂, and in an earlier test by 38 in VN."}, "notes": ["The spectrum is that of independent particles, without local fields or spin–orbit coupling. The free electrons' damping isn't calculated, but taken as 0.1 eV. The transitions between bands are smeared by 0.1 eV, and their lifetimes, which would smooth peaks and dips, are left out.", "A reflectance is a flat surface's at normal incidence, and the colour is that of its mirror reflection in daylight. They and ε are means over polarisations. The film is free-standing and has that mean ε, and the sunlight is AM1.5G. The sphere is far smaller than the wavelength, and a value for a range is a mean over photon energy. The dip is the lowest clear local minimum from 390 to 750 nm, and its place is only rough.", "The lowest plasmon is taken as the first energy at which ε₁ rises through zero with an ε₂ under 2, or under 5 if that zero is sharp. The strongest peak of energy loss can lie far higher. Over 8 eV ε₁ often grazes zero, so the plasmon can be many eV wide, and another zero could have counted. Its energy hasn't been tested against measurement."], "values": {"unscreened_plasma_energy_of_free_electrons_eV": 3.57, "least_unscreened_plasma_energy_over_polarisations_eV": 3.41, "polarisation_of_plasmon_and_onset": "along c", "lowest_plasmon_eV": 16.31, "interband_onset_eV": null, "reflectance_percent": {"450 nm": 44, "550 nm": 42, "633 nm": 47, "650 nm": 48}, "permittivity_at_633_nm": {"ε1": 5.1, "ε2": 17}, "dip_in_reflectance": {"wavelength_nm": 560, "reflectance_percent": 42}, "interband_ε2": {"0.5 eV": 4.6, "0.75 eV": 3.4, "1 eV": 12, "1.25 eV": 18, "1.5 eV": 18, "2 eV": 16, "3 eV": 15, "5 eV": 11}, "colour_CIELAB": {"L*": 72, "a*": 3, "b*": -1, "C*": 3}, "sunlight_absorbed_by_an_opaque_piece_percent": 54, "daylight_through_a_10_nm_film_percent": 30, "width_of_hyperbolic_range_eV": 0.0, "absorption_of_a_small_sphere_in_water_um2_per_um3": {"400 to 700 nm": 12, "700 to 1350 nm": 4.4}, "mean_interband_ε2_from_800_to_2500_nm": 11}, "structure": {"cell": {"a": 4.516, "c": 4.562}, "sites": [["Sc", "2e", 0, 0.5, 0.5], ["Zr", "1a", 0, 0, 0], ["Sn", "1c", 0.5, 0.5, 0], ["C", "1b", 0, 0, 0.5]], "relaxed_in": "r²SCAN", "starting_structure": "a calculated one from the Alexandria database"}, "ground_state": {"method": "r²SCAN", "program": "dft", "energy_above_hull_meV_per_atom": 57, "magnetic_order": "none"}, "notes_on_the_results": {"notes": ["The free electrons' plasma energy is 3.57 eV (3.4 across c and 3.9 along c). The plasmon is given for light polarised along c, where the crystal conducts best. That polarisation's ε₁ first rises through zero at 0.72 eV, but with an ε₂ of 6.4 that is too damped to count as a plasmon. The lowest zero that is sharp, or has little loss, is the plasmon at 16.31 eV.", "Up to 8 eV, the mean ε₂ of the transitions between bands has local peaks of 20 at 1.7 eV, 18 at 3.4 eV and 6.1 at 6.9 eV. For light polarised along c, the ε₂ of the transitions between bands is already over 1 at 0.3 eV, the lowest energy that is looked at, so no onset is given. But it falls under 1 higher up. Counting only energies below 5 eV, it stays there longest from 0.34 eV, and that stretch ends at 0.62 eV. A clear window, in which it stays under 1 just above the plasmon, is looked for only where the plasmon lies under 5 eV.", "At 633 nm, depending on the polarisation, it reflects 44% across c and 53% along c, a contrast of 9 points.", "Between 0.5 and 5 eV, a small sphere of it in water absorbs with its most prominent peak at 0.68 eV, where its cross-section for each volume is 12 μm² per μm³ and ε is −2.6 + 6.1i for the polarisation that absorbs most. By 5 eV that cross-section has risen further, to 49. The sphere's plasmon needs ε₁ near −3.5 and a small ε₂.", "From 4.01 eV to 4.65 eV, ε₁ is negative for one polarisation and positive for another, and that is the widest of several such stretches. But to count as hyperbolic it has to be larger in size than ε₂ in both, and no such range is 0.05 eV wide. Within that stretch it comes nearest at 4.33 eV, where ε is −3.1 + 10i across c and 2.7 + 9.0i along c."]}, "run_times": {"this_property": ["r²SCAN single point with independent-particle optics (5 atoms, 600 k-points, 150-point k-mesh for the optics, 70 bands, k·p interpolation between the k-points): 32 s on 4 vCPUs (AMD EPYC)."]}}